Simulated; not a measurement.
{"formula": "Hf2AgAu", "space_group": "P4mm", "property": "plasma frequency and Fermi velocity", "method": {"name": "r²SCAN", "program": "The DFT code and BoltzTraP2 26.3.1", "known_error": "In our tests on 28 metals, its plasma frequencies missed the measured ones by 13% in the median and were mostly too high, most of all in the magnets Fe and FeSn, at 1.7 and 2.6 times the measured."}, "notes": ["BoltzTraP2 interpolated the bands from 243 irreducible k-points. The sums over the Fermi surface are at 300 K, without spin–orbit coupling. The plasma frequency is Drude's, unscreened. All electrons are taken to have one mean free path λ, which isn't calculated. Correlations that make electrons heavier are left out."], "structure": {"cell": {"a": 3.461, "c": 6.434}, "sites": [["Hf", "1a", 0, 0, 0], ["Hf", "1b", 0.5, 0.5, 0.2904], ["Ag", "1a", 0, 0, 0.5291], ["Au", "1b", 0.5, 0.5, 0.7707]], "relaxed_in": "r²SCAN", "starting_structure": "a calculated one from the Open Quantum Materials Database"}, "values": {"plasma_frequency_eV": 4.21, "rms_fermi_velocity_1e5_m_per_s": 5.15, "resistivity_times_mean_free_path_1e-16_ohm_m2": 15.4, "lowest_plasma_frequency_eV": 3.61, "highest_plasma_frequency_eV": 4.48, "resistivity_times_mean_free_path_along_best_axis_1e-16_ohm_m2": 13.4, "resistivity_times_mean_free_path_along_worst_axis_1e-16_ohm_m2": 22.2}, "ground_state": {"method": "r²SCAN", "program": "dft", "energy_above_hull_meV_per_atom": 0, "magnetic_order": "none"}, "notes_on_the_results": {"notes": ["The plasma frequency is 4.48 eV in the ab plane and 3.61 along c, with a root mean square of 4.21. On their own k-mesh, these sums have 0.49 states per eV and atom at the Fermi level.", "The resistivity times λ is 13.4 × 10⁻¹⁶ Ω m² in the ab plane and 22.2 along c, with a harmonic mean of 15.4."]}, "run_times": {"this_property": ["r²SCAN single point with band energies, 3 runs (4 atoms, 576 k-points): from 15 s (bands at 105 k-points) to 25 s (bands at 320 k-points) on 4 vCPUs, summing to 55 s.", "BoltzTraP2, band interpolation and Boltzmann transport, 2 runs (4 atoms, 2 bands): 5 s (105 irreducible k-points) and 5 s (243 irreducible k-points) on 4 vCPUs (AMD EPYC).", "Together these used 4.3 vCPU-minutes."]}}